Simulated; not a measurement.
{"material": "amorphous Ge₃₁As₁₉Se₅₀", "family": "selector and phase-change alloys", "design": {"base": "Se", "second": "As", "second_percent": 19, "third": "Ge", "third_percent": 31, "fourth": null, "fourth_percent": 0}, "nominal_atomic_percent": {"As": 19.0, "Ge": 31.0, "Se": 50.0}, "method": "One cell of this glass, which learned potentials quenched from the melt and DFT then relaxed. One cell's values scatter about the glass's. The melts were cooled under a load, which was chosen to bring six trial glasses near their measured densities. So fast a quench leaves more disorder than a real glass has, and the composition may really crystallise or unmix. VASP then calculated the cells in r²SCAN+rVV10 at one k-point, without spin. A cell counts as relaxed if no force is over 0.15 eV/Å. A learned potential proposes how the ions follow a strain or a field, and directions in which it slides are pinned. That can leave one cell's modulus a fifth too high. The moduli are Voigt's averages, an upper bound. Neighbours are counted within 0.4 Å of the sum of their covalent radii but not across four-membered rings, and their means are over the atoms. The mean bond length averages each kind of bond's median. The formation energy is from the elements' crystals and molecules, whose runs had their own cutoff and k-meshes, with no correction. The electrons' responses are plain r²SCAN's. The spectrum is of independent electrons on a finer mesh, with the empty bands raised by HSE06's shift. Tauc's line is fitted where α is 100,000 to 400,000 per cm. The index is at 1550 nm, from that spectrum alone. The index leaves out the defects' absorption, below the Tauc gap or under 0.25 eV in r²SCAN. A nearly gapless cell's index can be a fifth from the others'.", "check_against_measurements": {"summary": "Against measurements on chalcogenide films and glasses, this method's mean error, and its root-mean-square error in a change, were: density 3% low and 4% (32 cases, and 1 with no value); Young's modulus 14% low and 20% (32 cases); index 7% high and 11% (18 cases); dielectric constant κ 4% high and 24% (8 cases, and 2 with no value); Tauc gap 22% low and 29% (27 cases). Over amorphous materials of all sorts, they were 1% high and 2% for 50 bond lengths, and 1% high and 13% for 53 coordination numbers. Between like materials the Tauc gap did no better than predicting no change. There were too few cases to judge dielectric constant κ. No formation energy or thermal conductivity was compared.", "properties": {"density": {"bar": "met", "least_change_taken_as_resolved": "10%"}, "Young's modulus": {"bar": "missed, with an error in a change of 20%, against a bar of 13% and 44% for predicting no change", "least_change_taken_as_resolved": "22%"}, "refractive index": {"bar": "missed, with an error in a change of 11%, against a bar of 3.5% and 22% for predicting no change", "least_change_taken_as_resolved": "13%"}, "mean bond length": {"bar": "missed, with an error in a change of 2.7% among films, against a bar of 2% and 22% for predicting no change", "least_change_taken_as_resolved": "4%"}, "mean coordination number": {"bar": "missed, with an error in a change of 13% (15% among films), against a bar of 10% and 69% for predicting no change", "least_change_taken_as_resolved": "17%"}}, "failed": {"Tauc gap, between like materials": "an error in a change of 29%, against a bar of 9% and 24% for predicting no change"}}, "atoms_in_the_cell": {"As": 20, "Ge": 32, "Se": 52}, "density_g_per_cm3": 4.481, "youngs_modulus_gpa": 22.37, "mean_coordination": 2.808, "mean_bond_length_angstrom": 2.42, "formation_energy_ev_per_atom": -0.116, "bulk_modulus_gpa": 17.248, "shear_modulus_gpa": 8.712, "failures": [], "structure_from_the_learned_potential": {"cubic_cell_side_angstrom": 14.229, "positions_angstrom": {"As": [[0.786, 4.044, 2.821], [3.842, 7.391, 11.68], [10.71, 5.741, 11.545], [1.15, 1.565, 0.28], [4.188, 13.42, 5.489], [7.568, 5.96, 3.153], [5.043, 5.881, 3.144], [5.021, 7.294, 0.427], [7.904, 4.401, 5.056], [5.498, 13.821, 7.589], [11.126, 12.995, 6.688], [6.111, 1.814, 6.617], [11.585, 9.836, 11.68], [5.902, 0.643, 4.428], [5.418, 11.849, 11.349], [12.269, 10.998, 7.585], [9.118, 9.641, 12.186], [7.731, 12.835, 6.97], [11.981, 13.69, 10.474], [3.576, 4.043, 10.669]], "Ge": [[10.894, 7.706, 0.398], [7.396, 3.984, 1.693], [3.52, 13.158, 12.094], [0.613, 7.996, 5.577], [4.57, 2.465, 3.443], [0.244, 5.494, 11.059], [9.009, 7.784, 6.62], [14.06, 14.092, 13.209], [1.233, 12.133, 12.603], [2.716, 5.764, 7.982], [8.485, 9.876, 4.319], [12.022, 7.572, 12.5], [10.314, 4.461, 13.716], [5.534, 7.381, 9.867], [13.855, 5.088, 6.802], [5.416, 11.186, 2.689], [13.919, 1.631, 5.812], [9.674, 1.789, 4.433], [4.338, 1.713, 11.154], [7.014, 11.588, 13.409], [2.18, 2.06, 3.395], [12.488, 10.734, 13.879], [8.418, 0.965, 6.57], [8.573, 11.707, 1.536], [13.59, 12.296, 9.228], [9.755, 0.531, 0.496], [0.119, 11.412, 6.363], [6.991, 13.637, 10.756], [8.512, 8.33, 10.14], [11.523, 0.574, 8.327], [12.678, 13.861, 4.996], [2.801, 8.573, 2.686]], "Se": [[6.228, 13.018, 1.455], [3.291, 10.734, 1.781], [10.998, 5.616, 1.514], [6.565, 9.471, 9.392], [9.268, 12.037, 3.929], [7.529, 6.178, 10.442], [2.873, 3.45, 8.434], [8.258, 1.833, 2.427], [0.486, 8.468, 3.278], [0.625, 10.863, 10.666], [13.667, 3.073, 1.099], [5.02, 9.058, 12.964], [5.142, 3.267, 1.29], [1.849, 5.904, 5.719], [0.635, 10.484, 0.005], [9.599, 1.977, 8.367], [13.979, 12.091, 4.113], [7.314, 9.426, 6.316], [8.459, 13.496, 12.665], [11.392, 0.591, 3.24], [1.595, 3.774, 11.965], [2.893, 0.155, 10.114], [5.248, 11.294, 5.034], [4.675, 6.985, 7.674], [0.944, 13.228, 7.648], [8.687, 7.866, 13.738], [12.149, 13.109, 0.075], [7.936, 4.268, 13.662], [12.751, 7.264, 6.302], [4.257, 0.833, 13.375], [12.383, 4.549, 10.381], [10.273, 4.051, 4.735], [11.489, 9.689, 1.588], [8.546, 12.607, 9.219], [7.194, 9.555, 2.249], [11.06, 2.199, 13.47], [1.741, 9.707, 6.739], [2.042, 1.716, 5.733], [6.564, 1.713, 10.299], [0.045, 7.04, 12.82], [4.675, 4.311, 4.954], [2.689, 7.045, 0.903], [10.301, 8.298, 8.572], [1.484, 0.141, 2.191], [13.57, 1.058, 11.239], [8.033, 5.665, 7.061], [13.282, 2.19, 7.997], [1.168, 6.914, 9.356], [4.938, 5.648, 12.921], [4.499, 7.981, 4.259], [13.343, 3.694, 4.584], [10.188, 8.218, 4.57]]}}, "structure_relaxed_by_dft": {"cubic_cell_side_angstrom": 14.323, "positions_angstrom": {"As": [[0.752, 4.066, 2.79], [3.795, 7.82, 11.772], [10.674, 5.994, 11.576], [1.317, 1.812, 0.181], [4.31, 13.461, 5.359], [7.582, 5.956, 3.215], [5.046, 5.923, 3.196], [5.094, 7.165, 0.391], [7.902, 4.389, 5.13], [5.534, 13.863, 7.537], [11.166, 13.096, 6.733], [6.118, 1.815, 6.639], [11.647, 9.935, 12.047], [5.991, 0.714, 4.4], [5.545, 11.86, 11.764], [12.318, 11.094, 7.639], [9.193, 9.661, 12.381], [7.842, 12.957, 6.975], [12.066, 13.864, 10.549], [3.541, 3.931, 10.687]], "Ge": [[10.874, 7.451, 0.516], [7.456, 3.958, 1.721], [3.555, 13.132, 12.382], [0.703, 8.17, 5.637], [4.569, 2.5, 3.455], [0.13, 5.496, 11.095], [8.889, 7.652, 6.837], [14.307, 0.186, 13.103], [1.147, 12.319, 12.823], [2.801, 5.893, 8.03], [8.536, 9.697, 4.434], [12.097, 7.656, 12.751], [10.209, 4.438, 13.516], [5.496, 7.684, 9.98], [14.016, 5.204, 6.809], [5.676, 11.291, 2.599], [13.974, 1.639, 5.834], [9.676, 1.862, 4.482], [4.322, 1.575, 11.18], [7.164, 11.739, 13.822], [2.166, 2.037, 3.35], [12.197, 11.115, 0.077], [8.457, 1.037, 6.627], [9.518, 10.886, 1.549], [13.613, 12.394, 9.347], [10.152, 0.73, 14.319], [0.086, 11.582, 6.44], [7.076, 13.628, 10.913], [8.56, 8.424, 10.292], [11.542, 0.593, 8.382], [12.702, 13.993, 5.034], [2.928, 8.71, 2.743]], "Se": [[6.213, 13.191, 1.362], [3.468, 10.841, 1.845], [10.885, 5.228, 1.361], [6.666, 9.693, 9.508], [9.604, 11.723, 3.921], [7.377, 6.35, 10.59], [3.103, 3.56, 8.335], [8.435, 1.874, 2.376], [0.593, 8.639, 3.331], [0.646, 11.07, 10.799], [13.759, 3.105, 1.036], [5.342, 9.063, 13.194], [5.146, 3.342, 1.316], [1.914, 6.059, 5.753], [0.372, 10.825, 0.176], [9.608, 1.984, 8.486], [14.103, 12.284, 4.182], [7.321, 9.43, 6.451], [8.687, 13.45, 12.696], [11.366, 0.592, 3.31], [1.403, 3.569, 11.705], [3.022, 14.166, 10.241], [5.605, 11.479, 4.945], [4.61, 7.347, 7.786], [0.818, 13.427, 7.762], [8.73, 7.745, 13.812], [12.366, 13.73, 14.243], [7.836, 4.103, 13.703], [12.95, 7.401, 6.367], [4.27, 0.88, 13.453], [12.316, 4.798, 10.312], [10.295, 4.139, 4.837], [11.315, 9.094, 2.127], [8.574, 12.682, 9.254], [7.329, 9.461, 2.264], [11.216, 2.401, 12.888], [1.781, 9.93, 6.797], [2.007, 1.559, 5.672], [6.562, 1.595, 10.349], [0.023, 6.964, 12.938], [4.665, 4.338, 5.007], [2.752, 7.174, 0.967], [10.297, 8.223, 8.682], [1.512, 0.203, 1.994], [13.847, 1.109, 10.951], [7.815, 5.545, 7.209], [13.175, 2.333, 7.936], [1.282, 6.933, 9.529], [4.558, 5.758, 12.821], [4.599, 8.039, 4.321], [13.456, 3.735, 4.592], [10.053, 7.874, 4.767]]}}, "run_times": ["melt and quench on a learned NEP in LAMMPS, and an anneal on PET-MAD-S 1.6, 6 runs (96 to 104 atoms): 944 to 1,083 s each on 4 vCPUs (AMD EPYC).", "r²SCAN+rVV10 relaxation in VASP, 6 runs (96 to 104 atoms): 519 to 1,645 s each on 16 vCPUs (AMD EPYC, Intel Xeon).", "r²SCAN response to a field in VASP, 4 runs (96 to 104 atoms): 1,983 to 3,139 s each on 16 vCPUs (AMD EPYC).", "r²SCAN+rVV10 force constants in VASP, 4 runs (96 to 104 atoms): 360 to 1,932 s each on 16 vCPUs (AMD EPYC, Intel Xeon).", "r²SCAN+rVV10 elastic constants in VASP, 6 runs (96 to 104 atoms): 647 to 1,002 s each on 16 vCPUs (AMD EPYC, Intel Xeon).", "HSE06 levels in VASP, 4 runs (96 to 104 atoms): 138 to 242 s each on 16 vCPUs (AMD EPYC, Intel Xeon).", "r²SCAN optical spectrum in VASP, 4 runs (96 to 104 atoms): 487 to 743 s each on 16 vCPUs (AMD EPYC, Intel Xeon)."]}